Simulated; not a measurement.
{"formula": "Pb2Pa2S7", "space_group": "Imm2", "property": "relaxed structure and formation energy", "method": {"name": "r²SCAN", "program": "dft", "known_error": "On compounds of Pa to Cm in our tests, with or without rVV10, it missed over 50 measured formation enthalpies by 0.07 to 0.08 eV per atom and 147 volumes by 2.2% on average. Its competing phases and elements may have used any of our builds. Put on one zero, their energies agreed within 0.13 meV per atom in nine of ten, but about one magnetic run in fifty ended in another state."}, "notes": ["A learned potential took the relaxation's first steps, and DFT finished it. No distortion of lower symmetry was looked for, except any that an order of spins or orbitals brings, so the crystal may be unstable against one.", "The values with spin–orbit coupling rest on a further run, with no atom moved. All the others leave it out. With Pa to Cm we haven't tested the coupling's effect on the formation energy against measurement, and it can differ much between functionals and between programs.", "The hull is built from a list of measured and predicted phases of these elements, in the same method. Most of those were relaxed by a learned potential and then loosely by DFT, which in a few left the potential's cell as it was.", "In our tests the cohesive energies of Th to Cm missed by up to 1 eV per atom.", "Without spin–orbit coupling, which lowers free atoms of Tl, Pb, Bi and Po, the cohesive energy is too high.", "A label such as Pb1 counts that element's sites, in the structure's order.", "The formation energy is relative to fcc Pb, tetragonal Pa and orthorhombic S₈.", "Our list of phases has no other structure of this formula, so none was compared.", "Few compounds of Pa have been made, so a missing competing phase is likelier than usual.", "Protactinium has no stable isotope, so this crystal is radioactive.", "Without spin–orbit coupling, the gap in r²SCAN of a compound of Pb, Bi or Po can be far wider than the real one, as it is in PbTe and Bi₂Te₃.", "With spin–orbit coupling a gap in r²SCAN is usually too narrow, so it needn't be nearer the real one than the gap without."], "values": {"formation_energy_eV_per_atom": -1.34, "energy_above_hull_meV_per_atom": 26, "cohesive_energy_eV_per_atom": 4.89, "band_gap_eV": 0.71, "gap_is_direct": false, "least_direct_gap_eV": 0.86, "density_g_per_cm3": 7.16, "volume_Å3_per_atom": 23.2, "magnetic_order": "none", "formation_energy_with_spin_orbit_eV_per_atom": -1.307, "band_gap_with_spin_orbit_eV": 0.54, "least_direct_gap_with_spin_orbit_eV": 0.72, "dimensions_of_bonding": 3, "is_polar": true, "nearest_neighbours_Å": {"Pb–S": 2.64, "Pa–S": 2.68}, "neighbours": {"Pb1": "7 S (1 at 2.64, 4 at 3.09 and 2 at 3.12 Å)", "Pb2": "8 S (2 at 2.68, 2 at 2.85 and 4 at 3.36 Å)", "Pa": "9 S (8 at 2.68 to 3.13 and 1 at 3.69 Å)", "S1": "3 Pb (1 at 2.64 and 2 at 2.68 Å) and 2 Pa at 3.69 Å", "S2": "2 Pa at 2.68 Å (93° apart) and 3 Pb (1 at 3.12 and 2 at 3.36 Å)", "S3": "3 Pa (2 at 2.72 and 1 at 2.89 Å) and 1 Pb at 2.85 Å", "S4": "3 Pa (2 at 2.85 and 1 at 3.13 Å) and 2 Pb at 3.09 Å"}, "shortest_distances_of_other_pairs_Å": {"Pb–Pb": 3.9, "Pa–Pa": 3.9}, "lowest_mixture_of_other_formulas": [{"formula": "Pa2S5", "space_group": "C2/c", "share_of_atoms": 0.636, "formation_energy_eV_per_atom": -1.766, "structure_is_from": "Alexandria"}, {"formula": "PbS", "space_group": "Fm-3m", "share_of_atoms": 0.364, "formation_energy_eV_per_atom": -0.666, "structure_is_from": "the Materials Project"}], "energy_above_that_mixture_meV_per_atom": 26}, "structure": {"cell": {"a": 3.9, "b": 15.024, "c": 8.713}, "sites": [["Pb", "2a", 0, 0, 0], ["Pb", "2b", 0, 0.5, 0.0144], ["Pa", "4d", 0, 0.243, 0.24], ["S", "2a", 0, 0, 0.3032], ["S", "4d", 0, 0.1345, 0.7268], ["S", "4d", 0, 0.3161, 0.9327], ["S", "4d", 0, 0.344, 0.5549]], "relaxed_in": "r²SCAN", "before_relaxation": {"source": "a calculated one from the Alexandria database", "space_group": "Imm2", "cell": {"a": 3.902, "b": 15.047, "c": 8.731}, "sites": [["Pb", "2a", 0, 0, 0], ["Pb", "2b", 0, 0.5, 0.0181], ["Pa", "4d", 0, 0.2423, 0.2408], ["S", "2a", 0, 0, 0.3044], ["S", "4d", 0, 0.1348, 0.7281], ["S", "4d", 0, 0.3159, 0.9338], ["S", "4d", 0, 0.3432, 0.5551]]}}, "notes_on_the_results": {"notes": ["Through its 7 S, Pb1 shares faces with 2 Pa, edges with 4 Pb and 4 Pa, and corners with 2 Pb and 4 Pa. Through its 8 S, Pb2 shares faces with 2 Pb and 2 Pa, edges with 2 Pb and 4 Pa, and corners with 2 Pb and 4 Pa. Through its 9 S, Pa shares faces with 2 Pb and 2 Pa, edges with 4 Pb and 4 Pa, and corners with 4 Pb and 1 Pa.", "No moments survive from a start with parallel spins.", "The band gap is indirect, from Γ to a point near k = (0.45, 0.5, 0.5). The least direct gap lies at Γ. Here k is in the reciprocal axes of the conventional cell.", "Spin–orbit coupling changes the gap by at most a third, and on average narrows the direct gaps by under a third of the least one, so the bands are taken not to be inverted by it."]}, "run_times": {"relaxation_and_ground_state": ["The learned potential PET-MAD, first guess at the structure, which DFT may not use (11 atoms): 12 s on 4 vCPUs (AMD EPYC).", "r²SCAN single point, 3 runs (11 atoms): from 13 s (60 k-points) to 29 s (192 k-points) on 4 vCPUs (Intel Xeon), summing to 64 s.", "r²SCAN relaxation (11 atoms, 80 k-points, 7 steps): 37 s on 4 vCPUs (Intel Xeon).", "r²SCAN single point with band energies (11 atoms, 80 k-points, bands at 112 k-points): 26 s on 16 vCPUs (Intel Xeon).", "r²SCAN single point with band energies (11 atoms, 80 k-points, bands at 32 k-points): 24 s on 4 vCPUs (Intel Xeon).", "r²SCAN+SOC single point with band energies, 2 runs (11 atoms, 60 k-points): 14 s (with a search for the band edges over many further k-points) and 20 s (bands at 10 k-points) on 16 vCPUs.", "Together these used 25 vCPU-minutes."]}}